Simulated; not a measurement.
{"material": "amorphous Ti₀.₉B₀.₁O₁.₄₂N₀.₃₅ on GaN", "family": "amorphous insulators on GaN and silicon carbide", "design": {"channel": "GaN", "host": "Ti", "guest": "B", "share": 0.1, "nitrogen": 0.2}, "what": "one periodic stack of amorphous Ti₀.₉B₀.₁O₁.₄₂N₀.₃₅ and GaN(0001), with two interfaces", "formula": "Ga120Ti37B4H18N136O65", "method": "Quenched from the melt with the learned potential PET-MAD, and partly relaxed in r²SCAN with the channel's inner planes held. The barriers use this stack's line-up, HSE06 edges for the channel, and dielectric-dependent PBE0 edges for the vibrating glass. The channel is two mirrored halves, whose backs are capped with hydrogen and face each other across a gap.", "check_against_measurements": {"summary": "Barriers for holes were compared with 18 photoemission values from three groups, mostly of simple oxides on GaN. A change of insulator within one group's values was 0.63 eV off, against 1.03 eV for predicting no change, but among the metal oxides alone it was hardly better than predicting no change. Barriers for electrons failed the same check (1.6 eV off, no better than no change), and oxynitrides, the interface's own dipole and the other properties are unchecked.", "properties": {"barrier for holes": {"bar": "missed, with an error in a change of 0.63 eV, where 0.5 was allowed and predicting no change gives 1.03", "least_change_taken_as_resolved": "0.65 eV"}}, "failed": {"barrier for electrons": "an error in a change of 1.63 eV, against a bar of 0.50 and 1.60 for predicting no change"}}, "known_limit": "Against 12 measured cases on GaN and SiC, ten of this method's conduction edges were within about 0.8 eV, as often high as low. MgO's was about 3 eV too low, and that of an oxide of Al and Ti 1.5 eV too high. So a change in the barrier for electrons between insulators was no better than predicting none.", "caveats": ["By our own rule, a cell is partly crystallised if its cations' strongest Bragg peak is over half a perfect crystal's. Glassy ones have 0.15 to 0.4 of it, and some lie between.", "The hybrid's gaps of these glasses can miss those of real films by about 2 eV either way. Silica's is 9.9 eV against a measured 8.9 (Afanas'ev and Stesmans, 2000), and MgO's barriers on GaN are 2.3 eV for holes and 0.1 for electrons, against a measured 1.2 and 2.8 (Supardan and colleagues, 2019)."], "against_photoemission": "This very pair wasn't compared. In the check's TiO₂ on GaN, the insulator's conduction edge over the channel's valence edge is 0.53 eV above one group's measured value, and the barrier for holes is 0.34 eV above one group's measured value. Nitrogen moves the valence edge, and this design may miss by another amount.", "quench_ps": 13.8, "partly_crystallised": false, "strongest_bragg_peak_of_the_cations": 0.191, "barriers_ev": {"electrons": 0.627, "holes": -0.268}, "r2scan_gap_at_one_k_point_ev": 0.033, "largest_force_left_ev_angstrom": 0.123, "structure_from_learned_potential": {"lattice_angstrom": [[9.567, 5.524, 0.0], [-9.567, 5.524, 0.0], [0.0, 0.0, 46.239]], "sites_fractional": [["Ga", 0.0047, 0.5037, 0.6067], ["Ga", 0.1672, 0.834, 0.6069], ["Ga", 0.9969, 0.0002, 0.6076], ["Ga", 0.167, 0.3369, 0.6068], ["Ga", 0.3344, 0.6678, 0.6053], ["Ga", 0.3321, 0.1676, 0.6052], ["Ga", 0.4984, 0.4999, 0.6056], ["Ga", 0.6672, 0.8341, 0.6064], ["Ga", 0.4974, 0.0004, 0.6053], ["Ga", 0.6682, 0.3374, 0.606], ["Ga", 0.8342, 0.6675, 0.6045], ["Ga", 0.836, 0.1713, 0.6067], ["N", 0.1687, 0.6692, 0.5925], ["N", 0.3303, 0.0004, 0.5923], ["N", 0.1626, 0.1673, 0.5938], ["N", 0.3326, 0.4997, 0.5923], ["N", 0.502, 0.8348, 0.5927], ["N", 0.5011, 0.3342, 0.5927], ["N", 0.667, 0.6673, 0.5924], ["N", 0.832, 0.0026, 0.5935], ["N", 0.667, 0.1689, 0.5939], ["N", 0.8366, 0.502, 0.5926], ["N", 0.0016, 0.8368, 0.5934], ["N", 0.0014, 0.3364, 0.5925], ["Ga", 0.1668, 0.6669, 0.5503], ["Ga", 0.3325, 0.9997, 0.5502], ["Ga", 0.1656, 0.1668, 0.5508], ["Ga", 0.3329, 0.4996, 0.5502], ["Ga", 0.5005, 0.8333, 0.5503], ["Ga", 0.5004, 0.3335, 0.5502], ["Ga", 0.6666, 0.6668, 0.5501], ["Ga", 0.8333, 0.0004, 0.5507], ["Ga", 0.667, 0.1671, 0.5507], ["Ga", 0.8341, 0.5001, 0.5502], ["Ga", 0.0009, 0.8344, 0.5506], ["Ga", 0.0004, 0.3339, 0.5504], ["N", 0.0, 0.5, 0.5368], ["N", 0.1667, 0.8333, 0.5368], ["N", 0.0, 0.0, 0.5368], ["N", 0.1667, 0.3333, 0.5368], ["N", 0.3333, 0.6667, 0.5368], ["N", 0.3333, 0.1667, 0.5368], ["N", 0.5, 0.5, 0.5368], ["N", 0.6667, 0.8333, 0.5368], ["N", 0.5, 0.0, 0.5368], ["N", 0.6667, 0.3333, 0.5368], ["N", 0.8333, 0.6667, 0.5368], ["N", 0.8333, 0.1667, 0.5368], ["Ga", 0.0, 0.5, 0.4945], ["Ga", 0.1667, 0.8333, 0.4945], ["Ga", 0.0, 0.0, 0.4945], ["Ga", 0.1667, 0.3333, 0.4945], ["Ga", 0.3333, 0.6667, 0.4945], ["Ga", 0.3333, 0.1667, 0.4945], ["Ga", 0.5, 0.5, 0.4945], ["Ga", 0.6667, 0.8333, 0.4945], ["Ga", 0.5, 0.0, 0.4945], ["Ga", 0.6667, 0.3333, 0.4945], ["Ga", 0.8333, 0.6667, 0.4945], ["Ga", 0.8333, 0.1667, 0.4945], ["N", 0.1667, 0.6667, 0.4806], ["N", 0.3333, 1.0, 0.4806], ["N", 0.1667, 0.1667, 0.4806], ["N", 0.3333, 0.5, 0.4806], ["N", 0.5, 0.8333, 0.4806], ["N", 0.5, 0.3333, 0.4806], ["N", 0.6667, 0.6667, 0.4806], ["N", 0.8333, 1.0, 0.4806], ["N", 0.6667, 0.1667, 0.4806], ["N", 0.8333, 0.5, 0.4806], ["N", 0.0, 0.8333, 0.4806], ["N", 1.0, 0.3333, 0.4806], ["Ga", 0.1667, 0.6667, 0.4383], ["Ga", 0.3333, 1.0, 0.4383], ["Ga", 0.1667, 0.1667, 0.4383], ["Ga", 0.3333, 0.5, 0.4383], ["Ga", 0.5, 0.8333, 0.4383], ["Ga", 0.5, 0.3333, 0.4383], ["Ga", 0.6667, 0.6667, 0.4383], ["Ga", 0.8333, 1.0, 0.4383], ["Ga", 0.6667, 0.1667, 0.4383], ["Ga", 0.8333, 0.5, 0.4383], ["Ga", 0.0, 0.8333, 0.4383], ["Ga", 1.0, 0.3333, 0.4383], ["N", 0.0, 0.5, 0.4245], ["N", 0.1667, 0.8333, 0.4245], ["N", 0.0, 0.0, 0.4245], ["N", 0.1667, 0.3333, 0.4245], ["N", 0.3333, 0.6667, 0.4245], ["N", 0.3333, 0.1667, 0.4245], ["N", 0.5, 0.5, 0.4245], ["N", 0.6667, 0.8333, 0.4245], ["N", 0.5, 0.0, 0.4245], ["N", 0.6667, 0.3333, 0.4245], ["N", 0.8333, 0.6667, 0.4245], ["N", 0.8333, 0.1667, 0.4245], ["Ga", 0.0, 0.5, 0.3821], ["Ga", 0.1667, 0.8333, 0.3821], ["Ga", 0.0, 0.0, 0.3821], ["Ga", 0.1667, 0.3333, 0.3821], ["Ga", 0.3333, 0.6667, 0.3821], ["Ga", 0.3333, 0.1667, 0.3821], ["Ga", 0.5, 0.5, 0.3821], ["Ga", 0.6667, 0.8333, 0.3821], ["Ga", 0.5, 0.0, 0.3821], ["Ga", 0.6667, 0.3333, 0.3821], ["Ga", 0.8333, 0.6667, 0.3821], ["Ga", 0.8333, 0.1667, 0.3821], ["N", 0.1667, 0.6667, 0.3683], ["N", 0.3333, 1.0, 0.3683], ["N", 0.1667, 0.1667, 0.3683], ["N", 0.3333, 0.5, 0.3683], ["N", 0.5, 0.8333, 0.3683], ["N", 0.5, 0.3333, 0.3683], ["N", 0.6667, 0.6667, 0.3683], ["N", 0.8333, 1.0, 0.3683], ["N", 0.6667, 0.1667, 0.3683], ["N", 0.8333, 0.5, 0.3683], ["N", 0.0, 0.8333, 0.3683], ["N", 1.0, 0.3333, 0.3683], ["H", 0.3333, 1.0, 0.3462], ["H", 0.1667, 0.1667, 0.3462], ["H", 0.3333, 0.5, 0.3462], ["H", 0.5, 0.8333, 0.3462], ["H", 0.6667, 0.6667, 0.3462], ["H", 0.6667, 0.1667, 0.3462], ["H", 0.8333, 0.5, 0.3462], ["H", 0.0, 0.8333, 0.3462], ["H", 1.0, 0.3333, 0.3462], ["Ga", 0.9972, 0.4992, 0.0017], ["Ga", 0.161, 0.8288, 0.0008], ["Ga", 0.9981, 0.0022, 0.9991], ["Ga", 0.1623, 0.3361, 0.9969], ["Ga", 0.3305, 0.6704, 0.0002], ["Ga", 0.3255, 0.1649, 0.9996], ["Ga", 0.4976, 0.5009, 0.0074], ["Ga", 0.6679, 0.8363, 0.0002], ["Ga", 0.4975, 0.9981, 0.0016], ["Ga", 0.6646, 0.3295, 0.0012], ["Ga", 0.8336, 0.6682, 0.0011], ["Ga", 0.8297, 0.1654, 0.0011], ["N", 0.1636, 0.6649, 0.0152], ["N", 0.3297, 0.9991, 0.0129], ["N", 0.1641, 0.1714, 0.0128], ["N", 0.3301, 0.5016, 0.0128], ["N", 0.501, 0.8339, 0.0138], ["N", 0.4961, 0.3313, 0.0128], ["N", 0.6658, 0.6667, 0.0143], ["N", 0.8332, 0.0013, 0.0143], ["N", 0.6621, 0.1643, 0.0159], ["N", 0.8272, 0.4983, 0.014], ["N", 0.9985, 0.8354, 0.0144], ["N", 0.9976, 0.3324, 0.0134], ["Ga", 0.1663, 0.6667, 0.0568], ["Ga", 0.3328, 0.9996, 0.0561], ["Ga", 0.1657, 0.1674, 0.0555], ["Ga", 0.3304, 0.4999, 0.0565], ["Ga", 0.5006, 0.8336, 0.0563], ["Ga", 0.4996, 0.3312, 0.0569], ["Ga", 0.6685, 0.6685, 0.0572], ["Ga", 0.834, 0.0005, 0.0562], ["Ga", 0.6665, 0.1661, 0.0572], ["Ga", 0.8327, 0.4998, 0.0565], ["Ga", 0.0004, 0.8344, 0.0564], ["Ga", 0.9999, 0.3329, 0.056], ["N", 0.0, 0.5, 0.07], ["N", 0.1667, 0.8333, 0.07], ["N", 0.0, 0.0, 0.07], ["N", 0.1667, 0.3333, 0.07], ["N", 0.3333, 0.6667, 0.07], ["N", 0.3333, 0.1667, 0.07], ["N", 0.5, 0.5, 0.07], ["N", 0.6667, 0.8333, 0.07], ["N", 0.5, 0.0, 0.07], ["N", 0.6667, 0.3333, 0.07], ["N", 0.8333, 0.6667, 0.07], ["N", 0.8333, 0.1667, 0.07], ["Ga", 0.0, 0.5, 0.1123], ["Ga", 0.1667, 0.8333, 0.1123], ["Ga", 0.0, 0.0, 0.1123], ["Ga", 0.1667, 0.3333, 0.1123], ["Ga", 0.3333, 0.6667, 0.1123], ["Ga", 0.3333, 0.1667, 0.1123], ["Ga", 0.5, 0.5, 0.1123], ["Ga", 0.6667, 0.8333, 0.1123], ["Ga", 0.5, 0.0, 0.1123], ["Ga", 0.6667, 0.3333, 0.1123], ["Ga", 0.8333, 0.6667, 0.1123], ["Ga", 0.8333, 0.1667, 0.1123], ["N", 0.1667, 0.6667, 0.1262], ["N", 0.3333, 1.0, 0.1262], ["N", 0.1667, 0.1667, 0.1262], ["N", 0.3333, 0.5, 0.1262], ["N", 0.5, 0.8333, 0.1262], ["N", 0.5, 0.3333, 0.1262], ["N", 0.6667, 0.6667, 0.1262], ["N", 0.8333, 1.0, 0.1262], ["N", 0.6667, 0.1667, 0.1262], ["N", 0.8333, 0.5, 0.1262], ["N", 0.0, 0.8333, 0.1262], ["N", 1.0, 0.3333, 0.1262], ["Ga", 0.1667, 0.6667, 0.1685], ["Ga", 0.3333, 1.0, 0.1685], ["Ga", 0.1667, 0.1667, 0.1685], ["Ga", 0.3333, 0.5, 0.1685], ["Ga", 0.5, 0.8333, 0.1685], ["Ga", 0.5, 0.3333, 0.1685], ["Ga", 0.6667, 0.6667, 0.1685], ["Ga", 0.8333, 1.0, 0.1685], ["Ga", 0.6667, 0.1667, 0.1685], ["Ga", 0.8333, 0.5, 0.1685], ["Ga", 0.0, 0.8333, 0.1685], ["Ga", 1.0, 0.3333, 0.1685], ["N", 0.0, 0.5, 0.1824], ["N", 0.1667, 0.8333, 0.1824], ["N", 0.0, 0.0, 0.1824], ["N", 0.1667, 0.3333, 0.1824], ["N", 0.3333, 0.6667, 0.1824], ["N", 0.3333, 0.1667, 0.1824], ["N", 0.5, 0.5, 0.1824], ["N", 0.6667, 0.8333, 0.1824], ["N", 0.5, 0.0, 0.1824], ["N", 0.6667, 0.3333, 0.1824], ["N", 0.8333, 0.6667, 0.1824], ["N", 0.8333, 0.1667, 0.1824], ["Ga", 0.0, 0.5, 0.2247], ["Ga", 0.1667, 0.8333, 0.2247], ["Ga", 0.0, 0.0, 0.2247], ["Ga", 0.1667, 0.3333, 0.2247], ["Ga", 0.3333, 0.6667, 0.2247], ["Ga", 0.3333, 0.1667, 0.2247], ["Ga", 0.5, 0.5, 0.2247], ["Ga", 0.6667, 0.8333, 0.2247], ["Ga", 0.5, 0.0, 0.2247], ["Ga", 0.6667, 0.3333, 0.2247], ["Ga", 0.8333, 0.6667, 0.2247], ["Ga", 0.8333, 0.1667, 0.2247], ["N", 0.1667, 0.6667, 0.2385], ["N", 0.3333, 1.0, 0.2385], ["N", 0.1667, 0.1667, 0.2385], ["N", 0.3333, 0.5, 0.2385], ["N", 0.5, 0.8333, 0.2385], ["N", 0.5, 0.3333, 0.2385], ["N", 0.6667, 0.6667, 0.2385], ["N", 0.8333, 1.0, 0.2385], ["N", 0.6667, 0.1667, 0.2385], ["N", 0.8333, 0.5, 0.2385], ["N", 0.0, 0.8333, 0.2385], ["N", 1.0, 0.3333, 0.2385], ["H", 0.3333, 1.0, 0.2606], ["H", 0.1667, 0.1667, 0.2606], ["H", 0.3333, 0.5, 0.2606], ["H", 0.5, 0.8333, 0.2606], ["H", 0.6667, 0.6667, 0.2606], ["H", 0.6667, 0.1667, 0.2606], ["H", 0.8333, 0.5, 0.2606], ["H", 0.0, 0.8333, 0.2606], ["H", 1.0, 0.3333, 0.2606], ["Ti", 0.8707, 0.9504, 0.8241], ["N", 0.6268, 0.8998, 0.7446], ["N", 0.6977, 0.3828, 0.7477], ["Ti", 0.5838, 0.7298, 0.8266], ["Ti", 0.693, 0.0379, 0.7115], ["Ti", 0.6021, 0.9313, 0.7851], ["O", 0.8523, 0.688, 0.9603], ["O", 0.7983, 0.8191, 0.7384], ["O", 0.7913, 0.171, 0.7444], ["N", 0.988, 0.6554, 0.7509], ["Ti", 0.1487, 0.3641, 0.9193], ["N", 0.8464, 0.5271, 0.9108], ["O", 0.1857, 0.1322, 0.8174], ["O", 0.616, 0.6205, 0.7959], ["Ti", 0.3118, 0.1664, 0.6817], ["O", 0.6958, 0.8229, 0.9617], ["O", 0.0029, 0.3813, 0.9027], ["Ti", 0.4366, 0.5619, 0.7735], ["O", 0.8613, 0.2057, 0.6469], ["N", 0.9977, 0.9976, 0.9581], ["Ti", 0.9541, 0.7978, 0.7347], ["Ti", 0.9115, 0.2297, 0.7793], ["O", 0.9579, 0.9831, 0.6482], ["Ti", 0.684, 0.5065, 0.7791], ["O", 0.4572, 0.6855, 0.8551], ["O", 0.9614, 0.7888, 0.6937], ["B", 0.1307, 0.0642, 0.8433], ["Ti", 0.8355, 0.8338, 0.9415], ["O", 0.6442, 0.5201, 0.873], ["N", 0.682, 0.921, 0.8215], ["Ti", 0.9723, 0.5146, 0.8871], ["O", 0.4966, 0.4286, 0.7604], ["O", 0.1096, 0.6431, 0.7973], ["B", 0.1915, 0.3457, 0.7897], ["O", 0.1608, 0.809, 0.6474], ["Ti", 0.3484, 0.8818, 0.6717], ["O", 0.1479, 0.196, 0.9132], ["O", 0.98, 0.5166, 0.9627], ["O", 0.355, 0.5815, 0.6951], ["O", 0.5187, 0.1322, 0.8397], ["O", 0.6816, 0.4066, 0.81], ["Ti", 0.3296, 0.9639, 0.7632], ["Ti", 0.6904, 0.2703, 0.8296], ["O", 0.9741, 0.8732, 0.8082], ["O", 0.7787, 0.1542, 0.9626], ["O", 0.0313, 0.8733, 0.9122], ["O", 0.1438, 0.165, 0.6904], ["B", 0.6669, 0.794, 0.7403], ["O", 0.2937, 0.7974, 0.7459], ["N", 0.2032, 0.0038, 0.8586], ["O", 0.3952, 0.1295, 0.7451], ["N", 0.014, 0.5108, 0.6486], ["O", 0.7624, 0.7739, 0.9049], ["Ti", 0.1355, 0.8409, 0.8842], ["Ti", 0.2967, 0.8034, 0.935], ["O", 0.1646, 0.3729, 0.9581], ["Ti", 0.029, 0.6663, 0.6723], ["O", 0.7798, 0.2116, 0.8053], ["O", 0.4776, 0.741, 0.7923], ["O", 0.3212, 0.4391, 0.8002], ["Ti", 0.8334, 0.8127, 0.6665], ["Ti", 0.0036, 0.1806, 0.6745], ["O", 0.1754, 0.674, 0.6912], ["O", 0.696, 0.3703, 0.6473], ["O", 0.9782, 0.6985, 0.8657], ["Ti", 0.6774, 0.3939, 0.8909], ["O", 0.147, 0.8056, 0.9609], ["Ti", 0.9885, 0.6486, 0.9413], ["N", 0.4865, 0.3328, 0.6954], ["Ti", 0.4474, 0.1414, 0.9362], ["Ti", 0.5133, 0.3104, 0.7351], ["O", 0.0233, 0.3451, 0.6918], ["Ti", 0.0525, 0.7805, 0.7892], ["Ti", 0.1758, 0.501, 0.6707], ["O", 0.157, 0.3502, 0.6476], ["O", 0.7608, 0.7628, 0.844], ["Ti", 0.8265, 0.3541, 0.7283], ["O", 0.2532, 0.922, 0.802], ["O", 0.6616, 0.6508, 0.6869], ["O", 0.2876, 0.5687, 0.7537], ["O", 0.4971, 0.0108, 0.782], ["N", 0.1388, 0.6805, 0.909], ["O", 0.3311, 0.7124, 0.9623], ["N", 0.4982, 0.5055, 0.6469], ["Ti", 0.09, 0.0701, 0.7823], ["O", 0.0026, 0.0461, 0.8523], ["O", 0.289, 0.8233, 0.8609], ["Ti", 0.3363, 0.9799, 0.8384], ["O", 0.7237, 0.2164, 0.6968], ["O", 0.5236, 0.0297, 0.9588], ["O", 0.8719, 0.4865, 0.6951], ["O", 0.0782, 0.3515, 0.7988], ["N", 0.9149, 0.062, 0.7881], ["O", 0.1771, 0.2506, 0.7682], ["Ti", 0.5014, 0.6565, 0.6661], ["Ti", 0.8383, 0.3478, 0.6656], ["N", 0.8784, 0.6504, 0.7681], ["O", 0.6387, 0.2699, 0.9618], ["O", 0.4333, 0.8142, 0.909], ["O", 0.8432, 0.6778, 0.6457], ["O", 0.3132, 0.0043, 0.6907], ["N", 0.5221, 0.253, 0.9067], ["O", 0.9804, 0.4104, 0.7539], ["O", 0.7927, 0.3663, 0.8633], ["O", 0.3251, 0.1736, 0.6446], ["O", 0.3404, 0.6577, 0.6458], ["B", 0.6592, 0.1545, 0.96], ["O", 0.5456, 0.6659, 0.7374], ["Ti", 0.799, 0.6903, 0.8758], ["Ti", 0.1427, 0.0513, 0.9326], ["Ti", 0.418, 0.7398, 0.725], ["O", 0.2813, 0.5193, 0.9002], ["O", 0.3003, 0.978, 0.9194], ["O", 0.6681, 0.8109, 0.6472], ["Ti", 0.3419, 0.6903, 0.8822], ["Ti", 0.6158, 0.4745, 0.6702], ["N", 0.497, 0.8766, 0.6963], ["Ti", 0.1283, 0.5921, 0.7623], ["N", 0.1088, 0.9294, 0.7581], ["O", 0.4636, 0.9808, 0.6442], ["O", 0.3136, 0.161, 0.9587], ["O", 0.8379, 0.0353, 0.6941]]}, "structure_after_r2scan": {"lattice_angstrom": [[9.567, 5.524, 0.0], [-9.567, 5.524, 0.0], [0.0, 0.0, 46.239]], "sites_fractional": [["Ga", 0.0055, 0.5011, 0.6072], ["Ga", 0.1688, 0.8312, 0.6076], ["Ga", 0.9985, 0.9973, 0.6078], ["Ga", 0.1681, 0.3346, 0.6072], ["Ga", 0.3363, 0.6659, 0.6061], ["Ga", 0.334, 0.1656, 0.6057], ["Ga", 0.4998, 0.4987, 0.6065], ["Ga", 0.6692, 0.8321, 0.607], ["Ga", 0.4989, 0.9977, 0.6056], ["Ga", 0.6694, 0.3358, 0.6067], ["Ga", 0.8348, 0.6657, 0.6053], ["Ga", 0.8378, 0.1689, 0.607], ["N", 0.1704, 0.6671, 0.5927], ["N", 0.3316, 0.998, 0.5925], ["N", 0.1648, 0.1653, 0.5939], ["N", 0.3339, 0.498, 0.5925], ["N", 0.5037, 0.8323, 0.5927], ["N", 0.5024, 0.3328, 0.5929], ["N", 0.6683, 0.6656, 0.5923], ["N", 0.8338, 0.0005, 0.5934], ["N", 0.6681, 0.1673, 0.594], ["N", 0.8372, 0.5003, 0.5927], ["N", 0.0032, 0.834, 0.5934], ["N", 0.0028, 0.3344, 0.5924], ["Ga", 0.167, 0.6667, 0.5507], ["Ga", 0.3325, 0.9993, 0.5505], ["Ga", 0.1658, 0.1666, 0.5511], ["Ga", 0.3331, 0.4995, 0.5506], ["Ga", 0.5007, 0.8329, 0.5506], ["Ga", 0.5007, 0.3336, 0.5506], ["Ga", 0.6667, 0.6666, 0.5505], ["Ga", 0.8333, 0.0001, 0.551], ["Ga", 0.6672, 0.167, 0.5511], ["Ga", 0.8342, 0.5001, 0.5506], ["Ga", 0.001, 0.8339, 0.5509], ["Ga", 0.0007, 0.3339, 0.5507], ["N", 0.0, 0.5, 0.5368], ["N", 0.1667, 0.8333, 0.5368], ["N", 0.0, 0.0, 0.5368], ["N", 0.1667, 0.3333, 0.5368], ["N", 0.3333, 0.6667, 0.5368], ["N", 0.3333, 0.1667, 0.5368], ["N", 0.5, 0.5, 0.5368], ["N", 0.6667, 0.8333, 0.5368], ["N", 0.5, 0.0, 0.5368], ["N", 0.6667, 0.3333, 0.5368], ["N", 0.8333, 0.6667, 0.5368], ["N", 0.8333, 0.1667, 0.5368], ["Ga", 0.0, 0.5, 0.4945], ["Ga", 0.1667, 0.8333, 0.4945], ["Ga", 0.0, 0.0, 0.4945], ["Ga", 0.1667, 0.3333, 0.4945], ["Ga", 0.3333, 0.6667, 0.4945], ["Ga", 0.3333, 0.1667, 0.4945], ["Ga", 0.5, 0.5, 0.4945], ["Ga", 0.6667, 0.8333, 0.4945], ["Ga", 0.5, 0.0, 0.4945], ["Ga", 0.6667, 0.3333, 0.4945], ["Ga", 0.8333, 0.6667, 0.4945], ["Ga", 0.8333, 0.1667, 0.4945], ["N", 0.1667, 0.6667, 0.4806], ["N", 0.3333, 1.0, 0.4806], ["N", 0.1667, 0.1667, 0.4806], ["N", 0.3333, 0.5, 0.4806], ["N", 0.5, 0.8333, 0.4806], ["N", 0.5, 0.3333, 0.4806], ["N", 0.6667, 0.6667, 0.4806], ["N", 0.8333, 1.0, 0.4806], ["N", 0.6667, 0.1667, 0.4806], ["N", 0.8333, 0.5, 0.4806], ["N", 0.0, 0.8333, 0.4806], ["N", 1.0, 0.3333, 0.4806], ["Ga", 0.1667, 0.6667, 0.4383], ["Ga", 0.3333, 1.0, 0.4383], ["Ga", 0.1667, 0.1667, 0.4383], ["Ga", 0.3333, 0.5, 0.4383], ["Ga", 0.5, 0.8333, 0.4383], ["Ga", 0.5, 0.3333, 0.4383], ["Ga", 0.6667, 0.6667, 0.4383], ["Ga", 0.8333, 1.0, 0.4383], ["Ga", 0.6667, 0.1667, 0.4383], ["Ga", 0.8333, 0.5, 0.4383], ["Ga", 0.0, 0.8333, 0.4383], ["Ga", 1.0, 0.3333, 0.4383], ["N", 0.0, 0.5, 0.4245], ["N", 0.1667, 0.8333, 0.4245], ["N", 0.0, 0.0, 0.4245], ["N", 0.1667, 0.3333, 0.4245], ["N", 0.3333, 0.6667, 0.4245], ["N", 0.3333, 0.1667, 0.4245], ["N", 0.5, 0.5, 0.4245], ["N", 0.6667, 0.8333, 0.4245], ["N", 0.5, 0.0, 0.4245], ["N", 0.6667, 0.3333, 0.4245], ["N", 0.8333, 0.6667, 0.4245], ["N", 0.8333, 0.1667, 0.4245], ["Ga", 0.0, 0.5, 0.3821], ["Ga", 0.1667, 0.8333, 0.3821], ["Ga", 0.0, 0.0, 0.3821], ["Ga", 0.1667, 0.3333, 0.3821], ["Ga", 0.3333, 0.6667, 0.3821], ["Ga", 0.3333, 0.1667, 0.3821], ["Ga", 0.5, 0.5, 0.3821], ["Ga", 0.6667, 0.8333, 0.3821], ["Ga", 0.5, 0.0, 0.3821], ["Ga", 0.6667, 0.3333, 0.3821], ["Ga", 0.8333, 0.6667, 0.3821], ["Ga", 0.8333, 0.1667, 0.3821], ["N", 0.1667, 0.6667, 0.3683], ["N", 0.3333, 1.0, 0.3683], ["N", 0.1667, 0.1667, 0.3683], ["N", 0.3333, 0.5, 0.3683], ["N", 0.5, 0.8333, 0.3683], ["N", 0.5, 0.3333, 0.3683], ["N", 0.6667, 0.6667, 0.3683], ["N", 0.8333, 1.0, 0.3683], ["N", 0.6667, 0.1667, 0.3683], ["N", 0.8333, 0.5, 0.3683], ["N", 0.0, 0.8333, 0.3683], ["N", 1.0, 0.3333, 0.3683], ["H", 0.3333, 1.0, 0.3462], ["H", 0.1667, 0.1667, 0.3462], ["H", 0.3333, 0.5, 0.3462], ["H", 0.5, 0.8333, 0.3462], ["H", 0.6667, 0.6667, 0.3462], ["H", 0.6667, 0.1667, 0.3462], ["H", 0.8333, 0.5, 0.3462], ["H", 0.0, 0.8333, 0.3462], ["H", 1.0, 0.3333, 0.3462], ["Ga", 0.9987, 0.5005, 0.0003], ["Ga", 0.1619, 0.83, 0.9998], ["Ga", 0.9989, 0.0017, 0.998], ["Ga", 0.1638, 0.3368, 0.9964], ["Ga", 0.3305, 0.6706, 0.9999], ["Ga", 0.3256, 0.1642, 0.9985], ["Ga", 0.4986, 0.5017, 0.0065], ["Ga", 0.6676, 0.8362, 0.0003], ["Ga", 0.4979, 0.9985, 0.0011], ["Ga", 0.6657, 0.3303, 0.0006], ["Ga", 0.8354, 0.6688, 0.0003], ["Ga", 0.8313, 0.166, 0.0008], ["N", 0.1637, 0.6659, 0.015], ["N", 0.331, 0.0003, 0.0129], ["N", 0.165, 0.1713, 0.0125], ["N", 0.3312, 0.5021, 0.013], ["N", 0.5012, 0.8346, 0.014], ["N", 0.4965, 0.3314, 0.0125], ["N", 0.6671, 0.6668, 0.0143], ["N", 0.8344, 0.0018, 0.0141], ["N", 0.6632, 0.165, 0.0158], ["N", 0.8285, 0.4987, 0.0138], ["N", 0.9995, 0.836, 0.0143], ["N", 0.9989, 0.3336, 0.0131], ["Ga", 0.166, 0.6669, 0.0564], ["Ga", 0.3328, 0.9996, 0.0557], ["Ga", 0.1657, 0.1672, 0.0551], ["Ga", 0.3306, 0.5, 0.0562], ["Ga", 0.5005, 0.8338, 0.0562], ["Ga", 0.4995, 0.3311, 0.0564], ["Ga", 0.6687, 0.6683, 0.0569], ["Ga", 0.8344, 0.0007, 0.0559], ["Ga", 0.6665, 0.166, 0.0569], ["Ga", 0.8331, 0.5001, 0.056], ["Ga", 0.0006, 0.8345, 0.056], ["Ga", 0.0, 0.3334, 0.0556], ["N", 0.0, 0.5, 0.07], ["N", 0.1667, 0.8333, 0.07], ["N", 0.0, 0.0, 0.07], ["N", 0.1667, 0.3333, 0.07], ["N", 0.3333, 0.6667, 0.07], ["N", 0.3333, 0.1667, 0.07], ["N", 0.5, 0.5, 0.07], ["N", 0.6667, 0.8333, 0.07], ["N", 0.5, 0.0, 0.07], ["N", 0.6667, 0.3333, 0.07], ["N", 0.8333, 0.6667, 0.07], ["N", 0.8333, 0.1667, 0.07], ["Ga", 0.0, 0.5, 0.1123], ["Ga", 0.1667, 0.8333, 0.1123], ["Ga", 0.0, 0.0, 0.1123], ["Ga", 0.1667, 0.3333, 0.1123], ["Ga", 0.3333, 0.6667, 0.1123], ["Ga", 0.3333, 0.1667, 0.1123], ["Ga", 0.5, 0.5, 0.1123], ["Ga", 0.6667, 0.8333, 0.1123], ["Ga", 0.5, 0.0, 0.1123], ["Ga", 0.6667, 0.3333, 0.1123], ["Ga", 0.8333, 0.6667, 0.1123], ["Ga", 0.8333, 0.1667, 0.1123], ["N", 0.1667, 0.6667, 0.1262], ["N", 0.3333, 1.0, 0.1262], ["N", 0.1667, 0.1667, 0.1262], ["N", 0.3333, 0.5, 0.1262], ["N", 0.5, 0.8333, 0.1262], ["N", 0.5, 0.3333, 0.1262], ["N", 0.6667, 0.6667, 0.1262], ["N", 0.8333, 1.0, 0.1262], ["N", 0.6667, 0.1667, 0.1262], ["N", 0.8333, 0.5, 0.1262], ["N", 0.0, 0.8333, 0.1262], ["N", 1.0, 0.3333, 0.1262], ["Ga", 0.1667, 0.6667, 0.1685], ["Ga", 0.3333, 1.0, 0.1685], ["Ga", 0.1667, 0.1667, 0.1685], ["Ga", 0.3333, 0.5, 0.1685], ["Ga", 0.5, 0.8333, 0.1685], ["Ga", 0.5, 0.3333, 0.1685], ["Ga", 0.6667, 0.6667, 0.1685], ["Ga", 0.8333, 1.0, 0.1685], ["Ga", 0.6667, 0.1667, 0.1685], ["Ga", 0.8333, 0.5, 0.1685], ["Ga", 0.0, 0.8333, 0.1685], ["Ga", 1.0, 0.3333, 0.1685], ["N", 0.0, 0.5, 0.1824], ["N", 0.1667, 0.8333, 0.1824], ["N", 0.0, 0.0, 0.1824], ["N", 0.1667, 0.3333, 0.1824], ["N", 0.3333, 0.6667, 0.1824], ["N", 0.3333, 0.1667, 0.1824], ["N", 0.5, 0.5, 0.1824], ["N", 0.6667, 0.8333, 0.1824], ["N", 0.5, 0.0, 0.1824], ["N", 0.6667, 0.3333, 0.1824], ["N", 0.8333, 0.6667, 0.1824], ["N", 0.8333, 0.1667, 0.1824], ["Ga", 0.0, 0.5, 0.2247], ["Ga", 0.1667, 0.8333, 0.2247], ["Ga", 0.0, 0.0, 0.2247], ["Ga", 0.1667, 0.3333, 0.2247], ["Ga", 0.3333, 0.6667, 0.2247], ["Ga", 0.3333, 0.1667, 0.2247], ["Ga", 0.5, 0.5, 0.2247], ["Ga", 0.6667, 0.8333, 0.2247], ["Ga", 0.5, 0.0, 0.2247], ["Ga", 0.6667, 0.3333, 0.2247], ["Ga", 0.8333, 0.6667, 0.2247], ["Ga", 0.8333, 0.1667, 0.2247], ["N", 0.1667, 0.6667, 0.2385], ["N", 0.3333, 1.0, 0.2385], ["N", 0.1667, 0.1667, 0.2385], ["N", 0.3333, 0.5, 0.2385], ["N", 0.5, 0.8333, 0.2385], ["N", 0.5, 0.3333, 0.2385], ["N", 0.6667, 0.6667, 0.2385], ["N", 0.8333, 1.0, 0.2385], ["N", 0.6667, 0.1667, 0.2385], ["N", 0.8333, 0.5, 0.2385], ["N", 0.0, 0.8333, 0.2385], ["N", 1.0, 0.3333, 0.2385], ["H", 0.3333, 1.0, 0.2606], ["H", 0.1667, 0.1667, 0.2606], ["H", 0.3333, 0.5, 0.2606], ["H", 0.5, 0.8333, 0.2606], ["H", 0.6667, 0.6667, 0.2606], ["H", 0.6667, 0.1667, 0.2606], ["H", 0.8333, 0.5, 0.2606], ["H", 0.0, 0.8333, 0.2606], ["H", 1.0, 0.3333, 0.2606], ["Ti", 0.9012, 0.9557, 0.8235], ["N", 0.6337, 0.8843, 0.7443], ["N", 0.699, 0.3732, 0.7476], ["Ti", 0.6162, 0.7391, 0.8292], ["Ti", 0.6991, 0.0196, 0.7106], ["Ti", 0.6042, 0.9196, 0.785], ["O", 0.8529, 0.6895, 0.9603], ["O", 0.807, 0.8021, 0.7401], ["O", 0.7864, 0.1509, 0.7451], ["N", 0.016, 0.6485, 0.754], ["Ti", 0.1586, 0.3678, 0.9188], ["N", 0.851, 0.5487, 0.9092], ["O", 0.2202, 0.13, 0.8145], ["O", 0.6327, 0.6205, 0.798], ["Ti", 0.3225, 0.1578, 0.6823], ["O", 0.6894, 0.8209, 0.962], ["O", 0.0158, 0.3869, 0.9029], ["Ti", 0.4587, 0.5646, 0.7772], ["O", 0.8638, 0.1987, 0.6467], ["N", 0.9972, 0.9955, 0.9572], ["Ti", 0.969, 0.7837, 0.7362], ["Ti", 0.9162, 0.2187, 0.7773], ["O", 0.9643, 0.9775, 0.6478], ["Ti", 0.7004, 0.5026, 0.7799], ["O", 0.4909, 0.7047, 0.8575], ["O", 0.9635, 0.7733, 0.6944], ["B", 0.164, 0.071, 0.8411], ["Ti", 0.8301, 0.8302, 0.9423], ["O", 0.6663, 0.5322, 0.8702], ["N", 0.7101, 0.9256, 0.8178], ["Ti", 0.9861, 0.5238, 0.8874], ["O", 0.5105, 0.4271, 0.7635], ["O", 0.1075, 0.6232, 0.8027], ["B", 0.2108, 0.3481, 0.7863], ["O", 0.1642, 0.8016, 0.6476], ["Ti", 0.3554, 0.868, 0.6721], ["O", 0.1548, 0.1958, 0.9126], ["O", 0.9856, 0.5205, 0.9618], ["O", 0.3556, 0.5689, 0.6961], ["O", 0.5412, 0.1282, 0.8407], ["O", 0.6961, 0.4015, 0.81], ["Ti", 0.3472, 0.9658, 0.7636], ["Ti", 0.7105, 0.2693, 0.8306], ["O", 0.9928, 0.8722, 0.8071], ["O", 0.7808, 0.1546, 0.9625], ["O", 0.0378, 0.8753, 0.9088], ["O", 0.1536, 0.1554, 0.6898], ["B", 0.6766, 0.7792, 0.7416], ["O", 0.34, 0.8255, 0.7431], ["N", 0.2313, 0.0077, 0.857], ["O", 0.3997, 0.1309, 0.7453], ["N", 0.0108, 0.502, 0.6486], ["O", 0.764, 0.772, 0.906], ["Ti", 0.1557, 0.847, 0.8835], ["Ti", 0.3012, 0.8074, 0.9353], ["O", 0.1705, 0.3726, 0.9579], ["Ti", 0.0342, 0.6585, 0.6726], ["O", 0.8087, 0.2197, 0.8066], ["O", 0.4874, 0.7362, 0.7955], ["O", 0.3318, 0.4334, 0.8008], ["Ti", 0.838, 0.8107, 0.6678], ["Ti", 0.0149, 0.1747, 0.6742], ["O", 0.1826, 0.6669, 0.6907], ["O", 0.6972, 0.3647, 0.6475], ["O", 0.9999, 0.7007, 0.8647], ["Ti", 0.6891, 0.4044, 0.8901], ["O", 0.1546, 0.8221, 0.9602], ["Ti", 0.9982, 0.6539, 0.9395], ["N", 0.4907, 0.3284, 0.6957], ["Ti", 0.452, 0.1456, 0.9349], ["Ti", 0.5156, 0.3109, 0.7362], ["O", 0.0315, 0.3349, 0.6918], ["Ti", 0.0708, 0.7669, 0.7913], ["Ti", 0.1848, 0.4935, 0.6727], ["O", 0.1614, 0.3417, 0.6476], ["O", 0.7914, 0.7817, 0.8463], ["Ti", 0.8176, 0.3322, 0.728], ["O", 0.2648, 0.9036, 0.8019], ["O", 0.6639, 0.6501, 0.6876], ["O", 0.2972, 0.576, 0.7565], ["O", 0.513, 0.0165, 0.7843], ["N", 0.1539, 0.6875, 0.9088], ["O", 0.329, 0.7087, 0.9624], ["N", 0.5025, 0.5049, 0.6473], ["Ti", 0.1181, 0.0713, 0.7803], ["O", 0.04, 0.0631, 0.8496], ["O", 0.3112, 0.8236, 0.8605], ["Ti", 0.3597, 0.975, 0.8376], ["O", 0.7261, 0.1975, 0.6964], ["O", 0.5255, 0.0301, 0.9591], ["O", 0.875, 0.4706, 0.696], ["O", 0.1001, 0.3707, 0.7912], ["N", 0.9507, 0.0736, 0.7874], ["O", 0.2027, 0.253, 0.7661], ["Ti", 0.5066, 0.6611, 0.6679], ["Ti", 0.8398, 0.3402, 0.6656], ["N", 0.896, 0.6366, 0.7676], ["O", 0.641, 0.27, 0.9616], ["O", 0.4473, 0.8215, 0.9106], ["O", 0.8428, 0.6733, 0.646], ["O", 0.328, 0.996, 0.6907], ["N", 0.5293, 0.265, 0.9072], ["O", 0.9735, 0.3911, 0.7515], ["O", 0.8041, 0.3684, 0.8638], ["O", 0.3369, 0.1684, 0.6449], ["O", 0.3454, 0.6552, 0.6461], ["B", 0.6607, 0.1541, 0.9601], ["O", 0.552, 0.6505, 0.7395], ["Ti", 0.8241, 0.6957, 0.8791], ["Ti", 0.1434, 0.0483, 0.9315], ["Ti", 0.4315, 0.7339, 0.7268], ["O", 0.2969, 0.5214, 0.9006], ["O", 0.3074, 0.9815, 0.9173], ["O", 0.6747, 0.8087, 0.647], ["Ti", 0.3642, 0.6976, 0.8838], ["Ti", 0.6176, 0.474, 0.6706], ["N", 0.5096, 0.8518, 0.6939], ["Ti", 0.1242, 0.5464, 0.7697], ["N", 0.1246, 0.9209, 0.7576], ["O", 0.4657, 0.9681, 0.6441], ["O", 0.313, 0.1583, 0.958], ["O", 0.8442, 0.0178, 0.6936]]}, "definitions": "The barrier for holes is the channel's valence edge less the insulator's, and that for electrons is the insulator's conduction edge less the channel's. By our own rule, the glass's valence edge passes over one filled level for every 20 anions, which in oxides usually puts it 0.2 to 0.7 eV under the highest, and with nitrogen can put it further. Its conduction edge passes over up to as many empty levels that are spread over fewer than ten atoms.", "run_times": ["r²SCAN and HSE06 on the channel's crystal (4 atoms): 11 s on 16 vCPUs (Intel Xeon).", "melt, quench and vibrations of the glass with PET-MAD, 6 runs (108 atoms): 2,023 to 2,277 s each on 4 vCPUs (AMD EPYC).", "r²SCAN relaxation of the glass in the DFT code, 6 runs (108 atoms): 264 to 528 s each on 16 vCPUs (Intel Xeon).", "levels of the glass in the DFT code, once with HSE06 and twice with dielectric-dependent PBE0, 6 runs (108 atoms): 403 to 720 s each on 16 vCPUs (Intel Xeon).", "melt and quench of the insulator on the channel with PET-MAD, 10 runs (290 atoms): 807 to 1,918 s each on 16 vCPUs (AMD EPYC, Intel Xeon).", "r²SCAN relaxation of the stack in the DFT code, 10 runs (380 atoms): 521 to 1,030 s each on 16 vCPUs (Intel Xeon)."]}